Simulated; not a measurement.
{"formula": "Sr3Ga3Ge2TaO14", "space_group": "P321", "property": "elastic stiffness", "method": {"name": "r²SCAN, from the stresses under strains of about 1% with the atoms relaxed, at 0 K", "program": "dft", "known_error": "In our tests of r²SCAN on semiconductors and insulators without moments, the bulk modulus was typically 6% from the measured one (167 crystals), and the shear modulus 4%, mostly too high (57)."}, "notes": ["The constants are the independent ones, in Voigt's notation, with x along a and y in the plane of a and b.", "The first three moduli are a polycrystal's, as Hill's means of Reuss's and Voigt's bounds, and they give the sound speeds and the Debye temperature. The hydrostatic bulk modulus is a single crystal's, in the limit of zero pressure. The minimum conductivity is Cahill's estimate of what vibrations alone would carry in the same solid fully disordered, at high temperature, and isn't the crystal's.", "An elastically stable crystal can still have unstable vibrations.", "The values leave out spin–orbit coupling.", "The remaining notes are on the crystal's structure and ground state.", "In a wide-gap oxide of Ti, V, Nb, Ta, Mo or W, the gap in r²SCAN is typically 0 to 15% below the measured edge of absorption, by our tests."], "structure": {"cell": {"a": 8.396, "c": 5.117}, "sites": [["Sr", "3e", 0.4247, 0, 0], ["Ga", "3f", 0.7516, 0, 0.5], ["Ge", "2d", "1/3", "2/3", 0.4689], ["Ta", "1a", 0, 0, 0], ["O", "2d", "1/3", "2/3", 0.804], ["O", "6g", 0.0905, 0.2183, 0.7674], ["O", "6g", 0.1588, 0.695, 0.3204]], "relaxed_in": "r²SCAN", "starting_structure": "a calculated one from the Materials Cloud three-dimensional crystals database, as copied in the data set Massive Atomic Diversity"}, "values": {"bulk_modulus_GPa": 102, "shear_modulus_GPa": 47.4, "young_modulus_GPa": 123, "poisson_ratio": 0.3, "elastically_stable": true, "elastic_constants_GPa": {"C11": 150, "C12": 68.2, "C13": 73.6, "C33": 198, "C44": 52.4, "C14": -5.6}, "density_g_per_cm3": 5.43, "hydrostatic_bulk_modulus_GPa": 101, "bulk_modulus_bounds_GPa": [101, 103], "shear_modulus_bounds_GPa": [46.7, 48.0], "universal_anisotropy_index": 0.17, "bulk_over_shear_modulus": 2.16, "young_moduli_along_x_y_z_GPa": [108, 108, 148], "linear_compressibilities_along_x_y_z_per_TPa": [3.83, 3.83, 2.21], "longitudinal_sound_speed_km_per_s": 5.52, "transverse_sound_speed_km_per_s": 2.95, "mean_sound_speed_km_per_s": 3.3, "debye_temperature_K": 411, "minimum_lattice_thermal_conductivity_W_per_m_K": 1.1}, "ground_state": {"method": "r²SCAN", "program": "dft", "energy_above_hull_meV_per_atom": 0, "magnetic_order": "none"}, "run_times": {"this_property": ["r²SCAN relaxation in a fixed cell for the elastic constants, 5 runs (23 atoms, 72 k-points): from 28 s (4 steps) to 84 s (7 steps) on 16 vCPUs (AMD EPYC), summing to 5.7 min."]}}